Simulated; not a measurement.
{"property": "binding of a point defect to a dislocation", "host": "CdTe", "host_structure": "zinc-blende", "dislocation": "Frank partial of interstitial type", "burgers_vector": "1/3⟨111⟩, 3.79 Å long", "line": "⟨110⟩", "fault_plane": "{111}", "core": "Cd core", "form": "a bonding that the learned potential proposed", "defect": "Sn in place of Cd", "series": ["Substitutes for Cd, and its vacancy, at the Frank partial of interstitial type (Cd core) in CdTe, by defect", "Sn in place of Cd at the dislocations of CdTe, by dislocation"], "definition": "The defect's energy in the perfect crystal less that at its best place found at the core, each over the same cell without it, so that a positive value means attraction. The defect is defined by the atoms added and removed, and may take any shape. The main value has the Fermi level 65% of the way up each method's own gap, which is about as near to the middle as the clean cores stay neutral in HSE06, and on each side the charge that HSE06 makes stable there, among those found. The cores' own bands keep their filling.", "cell": "A periodic cell of 624 atoms, 18.5 Å long along the line, has two straight dislocations of opposite sign, joined by a ribbon of extrinsic stacking fault. Each lies 24 Å from the nearest other, and the cell was strained to cancel its mean stress, except along the line. The two cores are chemically unlike, and can carry opposite charges, which shifts each one's electrostatic potential. One dislocation takes the defect.", "method": "Plane-wave PAW DFT in our DFT code, at 0 K, with no vibrations or spin–orbit coupling. Every run has a cutoff of 330 eV (the middle of its fade, and below the program's default for many elements), with our DFT code's larger frozen core for Cd and Te, and Gaussian smearing of 0.01 eV. r²SCAN relaxed the structures, at its own lattice. The values in HSE06 and a dielectric-dependent r²SCAN hybrid (13.3% exact exchange, which is 1/ε∞ in r²SCAN) are single points on those. Each supercell's energy follows our DFT code's search for lower electronic states, magnetic ones included. The reference is a perfect supercell of 576 atoms with the same length along the line. Forces are under 0.02 eV/Å, at the k-point (¼, ¼, ¼). Charged cells have Kumagai and Oba's correction, with r²SCAN's static permittivity (a mean of 10.7), and the two cells are aligned by the potential at the atoms farthest from the cores. A charge counts only where our own test finds its carriers bound to the defect, and not spread through the cell or along a core. A carrier that only a hybrid's own relaxation would trap is missed.", "search": "At the core the learned potential PET-MAD made 64 relaxations, from unlike sites and from random leaps. At each charge of the main search another learned potential relaxed 44 starts. DFT relaxed 30 structures: the lowest of those and some sites picked for their strain or bonding, and at other charges its own lowest and some with a bond opened. The perfect crystal was searched likewise, with 11 in DFT.", "known_errors": "This kind of calculation missed its small check against measurements. In Si, r²SCAN binds neutral O 44% and neutral B 90% more strongly than measured, and neutral Au 53% more weakly, though measurements average over sites. A weaker check of sites, mostly against images of nitride alloys, passed with 9 of 10: in eight cases in GaN, AlN and diamond (four from one experiment) r²SCAN puts the solute on the observed side of the core, as its size alone would, and in GaN it picks the dislocation that gathers more Al, but not the one that gathers more Mg. Binding energies in other hosts, and the charge levels, are unchecked. In 15 repeats, a cell with 1.8 times the atoms changed r²SCAN's binding by 0.025 eV (3%) on average, and by up to 0.08 eV (20%) for a charged dopant in GaAs. In 5, a longer line changed it by 0.016 eV (1%) on average. In 29 random cases, two searches from different seeds, one twice as wide and neither with exchanges of atoms, gave main values within 0.05 eV in 25. For a vacancy and an interstitial in SiC they differed by 0.6 and 0.7 eV (19 and 66%). In 6 cases the energy at some charge differed by over 0.1 eV, so the other charges and the levels are less sure. On 67 bindings in 14 semiconductors, r²SCAN in VASP differed by 0.024 eV (2%) on average, and at most by 0.18 eV (43%), for Cu in InP. That leaves out five in which VASP ended in another spin state, and those in which it gave no value. In 58 tests of r²SCAN, PBEsol and RPBE on small cells, these settings gave forces within 0.5% of those at 600 eV with the default cores.", "doubts": ["A charged defect's binding here includes the electrostatic potential of a charged line, which depends on the distance to the other core, and in a real crystal on its screening.", "Some of these results are doubtful; see the notes after them."], "charge": {"at_the_core": 2, "in_the_perfect_crystal": 0}, "binding_energy_eV": {"r²SCAN": 1.35, "HSE06": 1.44, "dielectric-dependent r²SCAN hybrid": 1.28}, "agreement": "All find attraction. They span 0.16 eV, or 12% of their mean size.", "by_charge": {"+2": {"r²SCAN at the core": "2 Cd + 2 Te at 2.78–2.83 Å, 0.0 μB", "r²SCAN in the perfect crystal": "4 Te at 2.81 Å, 0.0 μB", "binding_eV": {"r²SCAN": 1.81, "HSE06": 1.85}}, "+1": {"r²SCAN at the core": "2 Te + 2 Cd at 2.84–2.89 Å, 1.0 μB", "r²SCAN in the perfect crystal": "4 Te at 2.94 Å, 1.0 μB", "binding_eV": {"r²SCAN": 1.21}}, "0": {"r²SCAN at the core": "2 Cd + 2 Te at 2.84–2.89 Å, 0.0 μB", "r²SCAN in the perfect crystal": "4 Te at 3.06 Å, 0.0 μB", "binding_eV": {"r²SCAN": 1.22, "HSE06": 1.2}}, "−2": {"r²SCAN at the core": "changes the other dislocation's bonds, probably by passing carriers to it", "r²SCAN in the perfect crystal": "leaves electrons in a band"}}, "charge_levels": {"about": "Transitions between the charges that count, in eV above the perfect crystal's valence edge, so with no shallow, hydrogen-like ones. HSE06 has only the charges that r²SCAN makes stable, or nearly so, in or near its gap, at the core or in the crystal. The core's are given only within the window in which the clean core stays neutral, as judged by the clean array's bands and by opening or forming a bond to trap two carriers, with like trials of one.", "r²SCAN": {"crystal's_gap": 1.17, "in_the_perfect_crystal": {"+2/+1": 0.38, "+1/0": 0.69}, "window": [0.67, 1.15], "at_the_core": {"+2/0": 0.83}, "binding_eV_with_the_Fermi_level_at_the_window's_ends": [1.52, 1.22]}, "HSE06": {"crystal's_gap": 1.52, "in_the_perfect_crystal": {"+2/+1": 0.66, "+1/0": 0.9}, "window": [0.93, 1.49], "at_the_core": {"+2/0": 1.1}, "binding_eV_with_the_Fermi_level_at_the_window's_ends": [1.55, 1.2]}}, "by_place": {"about": "r²SCAN's binding at each unlike place that it relaxed, with the charge 0 there and in the perfect crystal.", "columns": ["x from the core's middle (Å)", "y", "the clean site's volume (% over the crystal's)", "nearest atoms", "binding (eV)"], "rows": [[1.0, 0.8, -0.8, "2 Cd + 2 Te at 2.84–2.89 Å", 1.22], [1.0, 0.8, -0.6, "2 Cd + 2 Te at 2.84–2.89 Å", 1.22], [0.6, -0.5, -5.1, "2 Cd + 2 Te at 2.83–2.96 Å", 0.96], [-1.5, -4.4, 5.4, "4 Te at 3.00–3.57 Å", 0.63], [-0.2, -0.6, -5.1, "2 Cd + 2 Te at 2.82–3.11 Å", 0.6], [3.6, -2.7, -6.7, "4 Te at 2.95–3.10 Å", 0.21], [-11.5, -11.6, 0.2, "4 Te at 3.05–3.08 Å", 0.01, "between the dislocations"]]}, "structures_in_r²SCAN": {"about": "Of the main states. Atoms are given in Å from the guest, with z along the line, and at the core y normal to {111}. The crystal's nearest neighbours are 2.84 Å apart. A Löwdin charge depends on its basis, and suits only a comparison of the two places.", "clean_core": {"period_ang": 4.64, "in_9.27_ang_of_line": {"rings_of_3_4_5_or_7_atoms": {"5": 2, "7": 4}, "atoms_without_their_four_usual_neighbours": {"Cd bonded to 1 Cd and 2 Te": 4}}, "shortest_and_longest_bonds_ang": {"Cd–Te": [2.79, 2.97], "Cd–Cd": [2.66, 2.66]}, "least_and_greatest_bond_angle_deg": [76, 154]}, "at_the_core": {"ang_from_the_core's_middle": 1.3, "side": "the extra half-plane's (compressed)", "clean_site's_Voronoi_volume_percent_over_the_crystal's": -0.8, "clean_site's_neighbours": {"Cd": 1, "Te": 2}, "electron's_potential_energy_at_the_clean_site_over_the_far_atoms'_eV": 0.24, "nearest_atoms": "2 Cd + 2 Te at 2.78–2.83 Å", "ang_off_its_site": 0.74, "host_atoms_that_moved_over_0.3_bonds": 3, "Lowdin_charge_e": -0.45, "moment_added_to_the_cell_muB": 0.0, "charge_correction_eV": 0.23, "atoms": ["Sn 0.00 0.00 0.00", "Cd -0.75 -2.01 1.77", "Cd -0.23 -1.07 -2.61", "Te 2.80 -0.19 0.33", "Te -0.31 2.78 0.42", "Cd 2.78 -3.03 0.37", "Te 1.15 -3.60 -1.86", "Te -3.22 -2.70 0.63", "Cd -1.91 3.31 -1.89", "Cd 3.90 0.70 -2.12", "Cd -1.89 3.22 2.78", "Cd -4.12 -1.30 -1.79", "Cd 2.28 4.10 0.40", "Te 1.31 -3.62 2.73", "Cd 3.79 0.72 2.83", "Te 2.31 -0.31 -4.23", "Te -4.23 1.65 -1.82", "Te -0.38 2.74 -4.25"]}, "in_the_perfect_crystal": {"nearest_atoms": "4 Te at 3.06 Å", "ang_off_its_site": 0.01, "host_atoms_that_moved_over_0.3_bonds": 0, "Lowdin_charge_e": 0.22, "moment_added_to_the_cell_muB": 0.0, "relaxation_volume_from_the_cell's_pressure_ang3": 20.4, "atoms": ["Sn 0.00 0.00 0.00", "Te 1.46 -1.03 2.48", "Te 1.46 -1.03 -2.49", "Te -2.88 -1.03 0.00", "Te 0.01 3.06 0.00", "Cd 0.01 -0.01 4.69", "Cd 0.01 -0.01 -4.69", "Cd -4.07 -0.01 2.36", "Cd -1.35 3.84 2.36", "Cd -4.07 -0.01 -2.36", "Cd -1.35 3.84 -2.36", "Cd 2.73 3.84 0.00", "Cd -2.71 -3.86 0.00", "Cd 4.09 -0.01 2.35", "Cd 4.09 -0.01 -2.35", "Cd 1.37 -3.86 2.35", "Cd 1.37 -3.86 -2.35"]}}, "notes_on_the_results": {"doubts": ["Atoms over two bonds from the defect moved by up to 2.5 Å, so the core has shifted or been rebuilt, and the value holds for one defect in each 19 Å of line."]}, "run_times": ["r²SCAN relaxation of the host alone in the dipole's cell, with a search for lower electronic states, in our DFT code (624 atoms): 90 s on one H100.", "a search of a defect's sites and shapes, with the learned potential PET-MAD, 2 runs (576 to 624 atoms): 136 to 385 s each on 16 vCPUs (AMD EPYC, Intel Xeon).", "r²SCAN relaxation of the defect in the dipole's cell, with a search for lower electronic states, in our DFT code, 30 runs (624 atoms): 96 to 641 s each on one H100.", "relaxations with a learned potential, and not DFT, 8 runs (576 to 624 atoms): 6 to 11 s each on one shared H100.", "r²SCAN relaxation of the host after the guest has left, in the dipole's cell, with a search for lower electronic states, in our DFT code, 5 runs (624 atoms): 106 to 189 s each on one H100.", "HSE06 single point of the defect in the dipole's cell, with a search for lower electronic states, in our DFT code, 2 runs (624 atoms): 193 to 213 s each on one H100.", "HSE06 single point of the host alone in the dipole's cell, with a search for lower electronic states, in our DFT code (624 atoms): 216 s on one H100.", "r²SCAN relaxation of carriers that the clean core traps, in the dipole's cell, with a search for lower electronic states, in our DFT code, 7 runs (624 atoms): 167 to 563 s each on one H100.", "HSE06 single point of carriers that the clean core traps, in the dipole's cell, with a search for lower electronic states, in our DFT code, 2 runs (624 atoms): 215 to 216 s each on one H100.", "dielectric-dependent r²SCAN hybrid single point of the defect in the dipole's cell, with a search for lower electronic states, in our DFT code (624 atoms): 305 s on one H100.", "dielectric-dependent r²SCAN hybrid single point of the host alone in the dipole's cell, with a search for lower electronic states, in our DFT code (624 atoms): 301 s on one H100.", "r²SCAN relaxation of the host alone in the perfect supercell, with a search for lower electronic states, in our DFT code (576 atoms): 61 s on one H100.", "r²SCAN relaxation of the defect in the perfect supercell, with a search for lower electronic states, in our DFT code, 11 runs (576 atoms): 69 to 191 s each on one H100.", "HSE06 single point of the defect in the perfect supercell, with a search for lower electronic states, in our DFT code, 3 runs (576 atoms): 171 to 186 s each on one H100.", "HSE06 single point of the host alone in the perfect supercell, with a search for lower electronic states, in our DFT code (576 atoms): 135 s on one H200.", "dielectric-dependent r²SCAN hybrid single point of the defect in the perfect supercell, with a search for lower electronic states, in our DFT code (576 atoms): 225 s on one H100.", "dielectric-dependent r²SCAN hybrid single point of the host alone in the perfect supercell, with a search for lower electronic states, in our DFT code (576 atoms): 201 s on one H200."]}